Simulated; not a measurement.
{"series": "A metal's adatom takes a ligand from the terrace and desorbs (the metal and its face: Co on Co(0001); the element that it takes: Cl; the atoms of that element that it already has: 2; its other ligands, which are O atoms: 0)", "what_changes": "the atoms of that element on the cell's terrace", "about": "These values are gathered from the members' own records, and the series may have further members that aren't given here. A pair of members is compared in the methods that have both. The methods disagree on it if two put it in opposite orders, each by more than any stated margin, and it's otherwise too close to tell if one is within that margin. Signs are counted likewise. A percentage is null where the mean size is within the margin. Agreement between methods doesn't show that they're right.", "quantities": [{"quantity": "the barrier to the ligand's uptake, from the lowest earlier minimum, in eV", "methods_and_checks": ["Plane-wave PAW DFT on slabs in the DFT code, with no zero-point terms. A learned potential proposed the structures, r²SCAN+rVV10 converged them, and any other method is a single point on those. This sort of step hasn't been checked against measurements. In a related check of 14 measured bonds of H, O, Cl and I atoms to metals, r²SCAN+rVV10 overbound by a mean 12% (28% in the four with a halogen), where RPBE erred by 5%. The methods' agreement is therefore also counted without them. Each member's path starts from just one arrangement. So a difference of several tenths of an eV, or as much as a barrier itself, may only reflect the side from which the ligand comes, or a missed path."], "members": [{"member": "1", "note": "Its own record lists a doubt. Its saddle is very loose, or another motion's. The barrier's saddle is that of the approach across the terrace, with the new bond's atoms still 3.7 Å apart.", "r²SCAN+rVV10": 0.28}, {"member": "4", "note": "No saddle was found, and the barrier is unknown. One of its adsorbed product's ligands still sits in a hollow of the terrace."}, {"member": "6", "note": "Its own record lists a doubt. One of its adsorbed product's ligands still sits in a hollow of the terrace. Its path ends 0.33 eV above the lowest adsorbed product found.", "r²SCAN+rVV10": 0.05, "rev-vdW-DF2": 0.22, "RPBE": 0.16}]}, {"quantity": "the reaction energy of the ligand's uptake, to the lowest adsorbed product found, in eV", "methods_and_checks": ["Plane-wave PAW DFT on slabs in the DFT code, with no zero-point terms. A learned potential proposed the structures, r²SCAN+rVV10 converged them, and any other method is a single point on those. This sort of step hasn't been checked against measurements. In a related check of 14 measured bonds of H, O, Cl and I atoms to metals, r²SCAN+rVV10 overbound by a mean 12% (28% in the four with a halogen), where RPBE erred by 5%. The methods' agreement is therefore also counted without them."], "members": [{"member": "1", "note": "Its own record lists a doubt.", "r²SCAN+rVV10": 0.07}, {"member": "4", "note": "Its own record lists a doubt. One of its adsorbed product's ligands still sits in a hollow of the terrace.", "r²SCAN+rVV10": -0.15, "rev-vdW-DF2": 0.12, "RPBE": 0.1}, {"member": "6", "note": "Its own record lists a doubt. One of its adsorbed product's ligands still sits in a hollow of the terrace.", "r²SCAN+rVV10": -0.49, "rev-vdW-DF2": -0.67, "RPBE": -0.67}]}, {"quantity": "the desorption energy of the lowest adsorbed product found, in eV", "methods_and_checks": ["Plane-wave PAW DFT on slabs in the DFT code, with no zero-point terms. A learned potential proposed the structures, r²SCAN+rVV10 converged them, and any other method is a single point on those. This sort of step hasn't been checked against measurements. In a related check of 14 measured bonds of H, O, Cl and I atoms to metals, r²SCAN+rVV10 overbound by a mean 12% (28% in the four with a halogen), where RPBE erred by 5%. The methods' agreement is therefore also counted without them."], "members": [{"member": "1", "note": "Its own record lists a doubt.", "r²SCAN+rVV10": 4.47, "rev-vdW-DF2": 3.86}, {"member": "4", "note": "Its own record lists a doubt. One of its adsorbed product's ligands still sits in a hollow of the terrace.", "r²SCAN+rVV10": 4.07, "rev-vdW-DF2": 3.79, "RPBE": 1.86}, {"member": "6", "note": "Its own record lists a doubt. One of its adsorbed product's ligands still sits in a hollow of the terrace.", "r²SCAN+rVV10": 2.81, "rev-vdW-DF2": 2.31, "RPBE": 0.4}]}, {"quantity": "the reaction energy, to the product in the gas, in eV", "methods_and_checks": ["Plane-wave PAW DFT on slabs in the DFT code, with no zero-point terms. A learned potential proposed the structures, r²SCAN+rVV10 converged them, and any other method is a single point on those. This sort of step hasn't been checked against measurements. In a related check of 14 measured bonds of H, O, Cl and I atoms to metals, r²SCAN+rVV10 overbound by a mean 12% (28% in the four with a halogen), where RPBE erred by 5%. The methods' agreement is therefore also counted without them."], "members": [{"member": "1", "note": "Its own record lists a doubt.", "r²SCAN+rVV10": 4.54, "rev-vdW-DF2": 4.26, "RPBE": 2.65}, {"member": "4", "note": "Its own record lists a doubt. One of its adsorbed product's ligands still sits in a hollow of the terrace.", "r²SCAN+rVV10": 3.92, "rev-vdW-DF2": 3.91, "RPBE": 1.96}, {"member": "6", "note": "Its own record lists a doubt. One of its adsorbed product's ligands still sits in a hollow of the terrace.", "r²SCAN+rVV10": 2.32, "rev-vdW-DF2": 1.64, "RPBE": -0.27}], "agreement": {"margin": 0.03, "all methods but RPBE": {"on_each_member's_sign": {"agree": 3, "disagree": 0}, "on_each_pair's_order": {"agree": 3, "disagree": 0}}, "all methods": {"on_each_member's_sign": {"agree": 2, "disagree": 1}, "on_each_pair's_order": {"agree": 3, "disagree": 0}}, "rev-vdW-DF2 against r²SCAN+rVV10": {"on_each_member's_sign": {"agree": 3, "disagree": 0}, "on_each_pair's_order": {"agree": 3, "disagree": 0}, "mean_difference": -0.323, "mean_absolute_difference_as_percent_of_the_mean_size": 9.0, "mean_absolute_difference_in_changes_between_members_as_percent_of_their_mean_size": 30.2}, "RPBE against r²SCAN+rVV10": {"on_each_member's_sign": {"agree": 2, "disagree": 1}, "on_each_pair's_order": {"agree": 3, "disagree": 0}, "mean_difference": -2.15, "mean_absolute_difference_as_percent_of_the_mean_size": 59.7, "mean_absolute_difference_in_changes_between_members_as_percent_of_their_mean_size": 31.5}}}]}